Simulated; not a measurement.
{"material": "amorphous Ga₀.₉Lu₀.₁O₁.₀₉N₀.₂₇ on GaN", "family": "amorphous insulators on GaN and silicon carbide", "design": {"channel": "GaN", "host": "Ga", "guest": "Lu", "share": 0.1, "nitrogen": 0.2}, "what": "one cell of amorphous Ga₀.₉Lu₀.₁O₁.₀₉N₀.₂₇", "formula": "Ga47Lu5N14O57", "method": "Quenched from the melt with the learned potential PET-MAD, which also gave the vibrations, and relaxed with its cell in r²SCAN (our DFT code). The gap with vibrations is from one snapshot, so its difference from the gap at rest is noisy. A gap is at Γ. It passes over one filled level for every 20 anions, and up to as many empty ones that are spread over fewer than ten atoms. The optical permittivity is from r²SCAN in VASP.", "check_against_measurements": {"summary": "Barriers for holes were compared with 18 photoemission values from three groups, mostly of simple oxides on GaN. A change of insulator within one group's values was 0.63 eV off, against 1.03 eV for predicting no change, but among the metal oxides alone it was hardly better than predicting no change. Barriers for electrons failed the same check (1.6 eV off, no better than no change), and oxynitrides, the interface's own dipole and the other properties are unchecked.", "properties": {"barrier for holes": {"bar": "missed, with an error in a change of 0.63 eV, where 0.5 was allowed and predicting no change gives 1.03", "least_change_taken_as_resolved": "0.65 eV"}}, "failed": {"barrier for electrons": "an error in a change of 1.63 eV, against a bar of 0.50 and 1.60 for predicting no change"}}, "known_limit": "Against 12 measured cases on GaN and SiC, ten of this method's conduction edges were within about 0.8 eV, as often high as low. MgO's was about 3 eV too low, and that of an oxide of Al and Ti 1.5 eV too high. So a change in the barrier for electrons between insulators was no better than predicting none.", "caveats": ["By our own rule, a cell is partly crystallised if its cations' strongest Bragg peak is over half a perfect crystal's. Glassy ones have 0.15 to 0.4 of it, and some lie between.", "The hybrid's gaps of these glasses can miss those of real films by about 2 eV either way. Silica's is 9.9 eV against a measured 8.9 (Afanas'ev and Stesmans, 2000), and MgO's barriers on GaN are 2.3 eV for holes and 0.1 for electrons, against a measured 1.2 and 2.8 (Supardan and colleagues, 2019)."], "quench_ps": 13.8, "partly_crystallised": false, "density_g_cm3": 5.396, "optical_permittivity_zz": 3.741, "gap_ev": {"r2scan": 2.08, "hse06": 3.014, "dielectric_dependent_pbe0": 3.888, "dielectric_dependent_pbe0_with_vibrations": 3.8}, "cations": {"Ga": {"anions_around": 4.191, "median_bond_angstrom": 1.894}, "Lu": {"anions_around": 6.8, "median_bond_angstrom": 2.334}}, "largest_force_left_ev_angstrom": 0.019, "structure_from_learned_potential": {"lattice_angstrom": [[11.744, 0.0, 0.0], [0.0, 11.744, 0.0], [0.0, 0.0, 11.744]], "sites_fractional": [["Lu", 0.7896, 0.1519, 0.8106], ["O", 0.6261, 0.0431, 0.1373], ["N", 0.377, 0.9674, 0.0376], ["O", 0.5079, 0.6837, 0.6809], ["O", 0.2734, 0.757, 0.6268], ["O", 0.0705, 0.1359, 0.175], ["O", 0.8779, 0.3094, 0.7843], ["Ga", 0.7334, 0.7385, 0.4322], ["N", 0.8775, 0.4574, 0.9738], ["Lu", 0.749, 0.0328, 0.5021], ["O", 0.0759, 0.3404, 0.0617], ["N", 0.9112, 0.7511, 0.372], ["N", 0.5943, 0.467, 0.5716], ["N", 0.0905, 0.1438, 0.6638], ["Ga", 0.1803, 0.4452, 0.6486], ["O", 0.0694, 0.8937, 0.0145], ["Ga", 0.5359, 0.7266, 0.8268], ["Ga", 0.4275, 0.0634, 0.5153], ["Lu", 0.1248, 0.3329, 0.2458], ["Ga", 0.0009, 0.9925, 0.9145], ["O", 0.8972, 0.1106, 0.972], ["Ga", 0.7873, 0.2828, 0.2849], ["Ga", 0.2468, 0.9122, 0.6457], ["Ga", 0.2883, 0.2717, 0.4414], ["Ga", 0.578, 0.2904, 0.0774], ["Ga", 0.4996, 0.0632, 0.0276], ["Ga", 0.8409, 0.859, 0.2711], ["O", 0.0859, 0.6103, 0.0132], ["O", 0.4203, 0.5095, 0.3785], ["Ga", 0.308, 0.5971, 0.8626], ["Ga", 0.0249, 0.1972, 0.0344], ["Ga", 0.0725, 0.9682, 0.1623], ["O", 0.4293, 0.1412, 0.6599], ["O", 0.4628, 0.619, 0.9092], ["Ga", 0.1931, 0.1197, 0.7936], ["Ga", 0.6114, 0.916, 0.2484], ["Ga", 0.9272, 0.592, 0.0324], ["O", 0.582, 0.0763, 0.8888], ["O", 0.1077, 0.9294, 0.5678], ["O", 0.2842, 0.1129, 0.4736], ["Ga", 0.3362, 0.9008, 0.9004], ["O", 0.7465, 0.7, 0.5881], ["Ga", 0.8046, 0.3469, 0.052], ["N", 0.7129, 0.8908, 0.3764], ["Ga", 0.6437, 0.9299, 0.8473], ["O", 0.8888, 0.5953, 0.1885], ["Ga", 0.9766, 0.0172, 0.6469], ["N", 0.2079, 0.5607, 0.7473], ["O", 0.6883, 0.7686, 0.8452], ["N", 0.8678, 0.496, 0.4571], ["Ga", 0.3397, 0.9175, 0.1795], ["Ga", 0.5098, 0.6338, 0.3321], ["O", 0.9178, 0.966, 0.7888], ["Ga", 0.4484, 0.4349, 0.5104], ["Ga", 0.6412, 0.603, 0.647], ["O", 0.5674, 0.0869, 0.4494], ["O", 0.8656, 0.1415, 0.6302], ["O", 0.691, 0.2731, 0.9704], ["O", 0.7306, 0.408, 0.1827], ["Ga", 0.708, 0.4747, 0.4461], ["O", 0.1023, 0.1163, 0.923], ["O", 0.6898, 0.3249, 0.4012], ["Ga", 0.1609, 0.4718, 0.0341], ["Ga", 0.9381, 0.5513, 0.5941], ["O", 0.6721, 0.0062, 0.7051], ["O", 0.1956, 0.9063, 0.229], ["O", 0.0069, 0.0478, 0.4187], ["O", 0.4487, 0.2163, 0.0136], ["Ga", 0.9921, 0.8203, 0.497], ["Ga", 0.1241, 0.1112, 0.4985], ["Lu", 0.884, 0.7635, 0.7412], ["O", 0.6812, 0.5037, 0.7791], ["O", 0.4606, 0.6078, 0.1843], ["O", 0.5349, 0.274, 0.2264], ["O", 0.2934, 0.2896, 0.2878], ["Ga", 0.8336, 0.4607, 0.8255], ["O", 0.067, 0.4873, 0.3437], ["O", 0.1238, 0.264, 0.4347], ["Ga", 0.5586, 0.1153, 0.7367], ["O", 0.6755, 0.6231, 0.0562], ["Ga", 0.6055, 0.3823, 0.7154], ["N", 0.3053, 0.3755, 0.5766], ["O", 0.8276, 0.2124, 0.1431], ["Ga", 0.7325, 0.5692, 0.1977], ["O", 0.461, 0.8886, 0.268], ["O", 0.464, 0.3636, 0.7849], ["O", 0.3944, 0.9232, 0.5717], ["Ga", 0.4217, 0.7665, 0.5698], ["O", 0.943, 0.2878, 0.3199], ["Ga", 0.9768, 0.2637, 0.6679], ["O", 0.4545, 0.2829, 0.4594], ["N", 0.03, 0.407, 0.6065], ["Ga", 0.9374, 0.1137, 0.2964], ["N", 0.6724, 0.6043, 0.3447], ["O", 0.2785, 0.2516, 0.8221], ["Ga", 0.1113, 0.7543, 0.9461], ["O", 0.5075, 0.728, 0.4527], ["O", 0.8805, 0.9059, 0.5783], ["N", 0.9088, 0.9808, 0.1927], ["O", 0.8876, 0.726, 0.96], ["N", 0.2499, 0.9732, 0.7891], ["O", 0.6551, 0.2371, 0.7147], ["O", 0.2884, 0.4591, 0.9438], ["O", 0.4878, 0.8719, 0.8417], ["Ga", 0.3878, 0.3348, 0.9257], ["Ga", 0.7493, 0.7771, 0.0118], ["Ga", 0.9492, 0.5945, 0.34], ["Ga", 0.3621, 0.2813, 0.6927], ["O", 0.2294, 0.4666, 0.1704], ["Ga", 0.997, 0.3816, 0.4439], ["O", 0.8895, 0.5778, 0.7418], ["N", 0.0144, 0.6926, 0.5904], ["Ga", 0.1395, 0.6891, 0.6867], ["O", 0.2694, 0.7456, 0.9222], ["O", 0.4911, 0.4225, 0.0446], ["Lu", 0.3941, 0.4216, 0.2197], ["Ga", 0.7898, 0.0504, 0.0901], ["Ga", 0.5688, 0.2261, 0.371], ["O", 0.7215, 0.8137, 0.1651], ["O", 0.7841, 0.1305, 0.3523], ["Ga", 0.5264, 0.5769, 0.0472], ["O", 0.0607, 0.7727, 0.8009], ["O", 0.7501, 0.9381, 0.9686]]}, "structure_after_r2scan": {"lattice_angstrom": [[11.708, 0.036, -0.207], [0.036, 11.561, 0.118], [-0.207, 0.118, 11.963]], "sites_fractional": [["Lu", 0.8035, 0.1442, 0.7968], ["O", 0.6183, 0.0354, 0.1377], ["N", 0.3726, 0.9529, 0.0433], ["O", 0.5137, 0.6845, 0.6831], ["O", 0.2763, 0.7579, 0.6351], ["O", 0.076, 0.1329, 0.1712], ["O", 0.8866, 0.3104, 0.7796], ["Ga", 0.7395, 0.7383, 0.4279], ["N", 0.8691, 0.4543, 0.9737], ["Lu", 0.7505, 0.0334, 0.4926], ["O", 0.0734, 0.3417, 0.0621], ["N", 0.913, 0.7532, 0.373], ["N", 0.5964, 0.4684, 0.5689], ["N", 0.0932, 0.1452, 0.6617], ["Ga", 0.1822, 0.4501, 0.6433], ["O", 0.0714, 0.8937, 0.0155], ["Ga", 0.5449, 0.715, 0.8285], ["Ga", 0.4316, 0.0698, 0.5251], ["Lu", 0.1226, 0.336, 0.2453], ["Ga", 0.0032, 0.9951, 0.9149], ["O", 0.8995, 0.113, 0.9708], ["Ga", 0.7845, 0.2841, 0.2828], ["Ga", 0.2536, 0.9158, 0.6511], ["Ga", 0.2879, 0.2766, 0.4449], ["Ga", 0.567, 0.2829, 0.0856], ["Ga", 0.4888, 0.0573, 0.0317], ["Ga", 0.8434, 0.8604, 0.2691], ["O", 0.0805, 0.6068, 0.0125], ["O", 0.4201, 0.5207, 0.3725], ["Ga", 0.3063, 0.5949, 0.8629], ["Ga", 0.0307, 0.197, 0.0305], ["Ga", 0.0755, 0.9641, 0.1629], ["O", 0.4341, 0.1502, 0.6616], ["O", 0.4626, 0.6108, 0.9057], ["Ga", 0.1955, 0.121, 0.7936], ["Ga", 0.6138, 0.9038, 0.2386], ["Ga", 0.9232, 0.5871, 0.036], ["O", 0.5591, 0.07, 0.8945], ["O", 0.1117, 0.9323, 0.571], ["O", 0.2859, 0.1155, 0.48], ["Ga", 0.3364, 0.8906, 0.9042], ["O", 0.75, 0.7042, 0.5838], ["Ga", 0.7919, 0.3466, 0.0519], ["N", 0.7146, 0.8918, 0.369], ["Ga", 0.6349, 0.9303, 0.8552], ["O", 0.8866, 0.5975, 0.1886], ["Ga", 0.982, 0.0179, 0.6476], ["N", 0.2059, 0.5587, 0.748], ["O", 0.6934, 0.7703, 0.8466], ["N", 0.867, 0.4981, 0.454], ["Ga", 0.3403, 0.8869, 0.1771], ["Ga", 0.5025, 0.6575, 0.3242], ["O", 0.9202, 0.9728, 0.7873], ["Ga", 0.4482, 0.4453, 0.5043], ["Ga", 0.6421, 0.6077, 0.6375], ["O", 0.5681, 0.0881, 0.4553], ["O", 0.8678, 0.1442, 0.6225], ["O", 0.6746, 0.2696, 0.9815], ["O", 0.7301, 0.411, 0.1833], ["Ga", 0.705, 0.4774, 0.4427], ["O", 0.1045, 0.1204, 0.9183], ["O", 0.6911, 0.3256, 0.3989], ["Ga", 0.1616, 0.4704, 0.0326], ["Ga", 0.9389, 0.5525, 0.5911], ["O", 0.6713, 0.0123, 0.7215], ["O", 0.1985, 0.8908, 0.2289], ["O", 0.0143, 0.0435, 0.4104], ["O", 0.4345, 0.2112, 0.0212], ["Ga", 0.9951, 0.8244, 0.496], ["Ga", 0.1254, 0.1099, 0.4989], ["Lu", 0.8808, 0.7663, 0.7331], ["O", 0.6853, 0.512, 0.7738], ["O", 0.4604, 0.6063, 0.1791], ["O", 0.5291, 0.2722, 0.2317], ["O", 0.2912, 0.2939, 0.2945], ["Ga", 0.839, 0.4612, 0.8233], ["O", 0.0668, 0.489, 0.3443], ["O", 0.1228, 0.2651, 0.4355], ["Ga", 0.5589, 0.125, 0.7505], ["O", 0.672, 0.6248, 0.0543], ["Ga", 0.6048, 0.3896, 0.7173], ["N", 0.3075, 0.3843, 0.5732], ["O", 0.8227, 0.2087, 0.144], ["Ga", 0.7285, 0.5759, 0.1988], ["O", 0.4711, 0.8355, 0.2549], ["O", 0.4661, 0.3677, 0.7884], ["O", 0.399, 0.9259, 0.5788], ["Ga", 0.4217, 0.7663, 0.5745], ["O", 0.9424, 0.2893, 0.3147], ["Ga", 0.9811, 0.2678, 0.6646], ["O", 0.4555, 0.2887, 0.4613], ["N", 0.0323, 0.4092, 0.6005], ["Ga", 0.9393, 0.1142, 0.2902], ["N", 0.6675, 0.6113, 0.3411], ["O", 0.2799, 0.2557, 0.8161], ["Ga", 0.1036, 0.7516, 0.9459], ["O", 0.5053, 0.7212, 0.4637], ["O", 0.8835, 0.9078, 0.5779], ["N", 0.9114, 0.9808, 0.1901], ["O", 0.8913, 0.7274, 0.9648], ["N", 0.2546, 0.9731, 0.7923], ["O", 0.6592, 0.2435, 0.729], ["O", 0.2843, 0.4558, 0.944], ["O", 0.4864, 0.8577, 0.8525], ["Ga", 0.3873, 0.3339, 0.9254], ["Ga", 0.7529, 0.7776, 0.0113], ["Ga", 0.9488, 0.5965, 0.3389], ["Ga", 0.3639, 0.2899, 0.6925], ["O", 0.2261, 0.4705, 0.1703], ["Ga", 0.9971, 0.3811, 0.4409], ["O", 0.8954, 0.5775, 0.7379], ["N", 0.0159, 0.6946, 0.5894], ["Ga", 0.1388, 0.6929, 0.6903], ["O", 0.2636, 0.7393, 0.9255], ["O", 0.4848, 0.4194, 0.0478], ["Lu", 0.3929, 0.4256, 0.2214], ["Ga", 0.7904, 0.0536, 0.0866], ["Ga", 0.5659, 0.2302, 0.3758], ["O", 0.7275, 0.8077, 0.1633], ["O", 0.7881, 0.13, 0.3498], ["Ga", 0.5231, 0.5748, 0.0469], ["O", 0.0578, 0.7751, 0.7997], ["O", 0.748, 0.9421, 0.9722]]}, "run_times": ["r²SCAN and HSE06 on the channel's crystal in our DFT code (4 atoms): 11 s on 16 vCPUs (Intel Xeon).", "melt, quench and vibrations of the glass with PET-MAD, 6 runs (123 atoms): 1,770 to 2,508 s each on 4 vCPUs (AMD EPYC).", "r²SCAN relaxation of the glass in our DFT code, 6 runs (123 atoms): 334 to 1,331 s each on 16 vCPUs (Intel Xeon).", "levels of the glass in our DFT code, once with HSE06 and twice with dielectric-dependent PBE0, 6 runs (123 atoms): 601 to 1,377 s each on 16 vCPUs (Intel Xeon).", "melt and quench of the insulator on the channel with PET-MAD, 10 runs (311 atoms): 1,170 to 2,218 s each on 16 vCPUs (AMD EPYC).", "r²SCAN relaxation of the stack in our DFT code, 10 runs (401 atoms): 516 to 1,323 s each on 16 vCPUs (Intel Xeon)."]}